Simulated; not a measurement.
{"series": "Rh(cyclo[CH2CHCHCHCHCH])(MeCp)* → Rh(MeCp)* + cyclo[CH2CHCHCHCHCH]* (MeCp is methylcyclopentadienyl, C6H7), on the clean faces of conductors", "what_changes": "the face", "about": "These values are gathered from the members' own records, and the series may have further members that aren't given here. A pair of members is compared in the methods that have both. The methods disagree on it if two put it in opposite orders, each by more than any stated margin, and it's otherwise too close to tell if one is within that margin. Signs are counted likewise. A percentage is null where the mean size is within the margin. Agreement between methods doesn't show that they're right.", "quantities": [{"quantity": "the reaction's energy, in eV", "methods_and_checks": ["Plane-wave PAW DFT. rev-vdW-DF2 made the structures and vibrations, from starts that learned potentials proposed, and r²SCAN+rVV10, optB88-vdW and RPBE are single points on those structures. optB88-vdW is close kin to rev-vdW-DF2, so their agreement shows little, and RPBE has no dispersion, so it binds large fragments too weakly. A star marks what is adsorbed. Each fragment is alone in its cell on a clean face, where a film that grows is crowded and rough. Energies are electronic, with no zero-point energy unless they say so. Against 9 binding energies of H, O and small molecules on Ru, Rh and Ir, derived from measurements, the mean absolute error was 0.33 eV (29% of the mean size) in rev-vdW-DF2, 0.49 (43%) in r²SCAN+rVV10, 0.33 (29%) in optB88-vdW and 0.29 (25%) in RPBE. In rev-vdW-DF2, all of them were too strong. RPBE's error is mostly that of NH₃ and two alkanes, which it binds too weakly or not at all. In rev-vdW-DF2, 7 differences between them of over 0.2 eV (0.61 on average) were 25% off, and 100% had the right sign. So rev-vdW-DF2 missed our pass mark (0.2 eV and 25%, with differences under 50% off and 85% right in sign). Trends between faces are barely tested. No measured case had a halogen, a precursor or a large ligand, or was on Mo or a compound. In all 26 whole reactions that were checked against tabulated enthalpies (of metal halides, carbonyls and RuO₄), all four methods put the way from the gaseous precursor to the film too far uphill, by a mean 1.6 to 1.9 eV a molecule (47% to 57% of the mean size). Their spread doesn't show this error, and how it's shared among the steps is unknown."], "members": [{"member": "Rh(100)", "note": "Rh(MeCp)* has a ligand that touches its Rh only by another atom than the usual C, which is 3.08 Å away. Rh(MeCp)* has a ring that lies on the slab, and holds its Rh by only one carbon, so it's well on the way to splitting.", "rev-vdW-DF2": -0.47, "r²SCAN+rVV10": -0.52, "optB88-vdW": -0.45, "RPBE": -0.37}, {"member": "Rh(111)", "note": "Rh(cyclo[CH2CHCHCHCHCH])(MeCp)* has a ring that lies on the slab, and holds its Rh by only one carbon, so it's well on the way to splitting.", "rev-vdW-DF2": -0.4, "r²SCAN+rVV10": -0.38, "optB88-vdW": -0.45, "RPBE": -1.2}, {"member": "Rh(211)", "note": "Rh(cyclo[CH2CHCHCHCHCH])(MeCp)* is 0.49 eV higher in rev-vdW-DF2 in the lowest pose found with no bond past the usual limit. Rh(cyclo[CH2CHCHCHCHCH])(MeCp)* has a ring that lies on the slab, and holds its Rh by only one carbon, so it's well on the way to splitting. Rh(MeCp)* has a ring that lies on the slab, and holds its Rh by only one carbon, so it's well on the way to splitting.", "rev-vdW-DF2": -0.36, "r²SCAN+rVV10": -0.35, "optB88-vdW": -0.38, "RPBE": -0.58}], "agreement": {"margin": 0.05, "all methods but RPBE": {"on_each_member's_sign": {"agree": 3, "disagree": 0}, "on_each_pair's_order": {"agree": 1, "disagree": 0, "too_close_to_tell": 2}}, "all methods": {"on_each_member's_sign": {"agree": 3, "disagree": 0}, "on_each_pair's_order": {"agree": 0, "disagree": 2, "too_close_to_tell": 1}}, "r²SCAN+rVV10 against rev-vdW-DF2": {"on_each_member's_sign": {"agree": 3, "disagree": 0}, "on_each_pair's_order": {"agree": 2, "disagree": 0, "too_close_to_tell": 1}, "mean_difference": -0.00667, "mean_absolute_difference_as_percent_of_the_mean_size": 6.5, "mean_absolute_difference_in_changes_between_members_as_percent_of_their_mean_size": 63.6}, "optB88-vdW against rev-vdW-DF2": {"on_each_member's_sign": {"agree": 3, "disagree": 0}, "on_each_pair's_order": {"agree": 1, "disagree": 0, "too_close_to_tell": 2}, "mean_difference": -0.0167, "mean_absolute_difference_as_percent_of_the_mean_size": 7.3, "mean_absolute_difference_in_changes_between_members_as_percent_of_their_mean_size": 63.6}, "RPBE against rev-vdW-DF2": {"on_each_member's_sign": {"agree": 3, "disagree": 0}, "on_each_pair's_order": {"agree": 0, "disagree": 2, "too_close_to_tell": 1}, "mean_difference": -0.307, "mean_absolute_difference_as_percent_of_the_mean_size": 91.1, "mean_absolute_difference_in_changes_between_members_as_percent_of_their_mean_size": 818.2}}}, {"quantity": "the barrier, as the rise from the reactants to the highest of them, the top and the products, in eV", "methods_and_checks": ["Plane-wave PAW DFT. rev-vdW-DF2 made the structures and vibrations, from starts that learned potentials proposed, and r²SCAN+rVV10, optB88-vdW and RPBE are single points on those structures. optB88-vdW is close kin to rev-vdW-DF2, so their agreement shows little, and RPBE has no dispersion, so it binds large fragments too weakly. A star marks what is adsorbed. Each fragment is alone in its cell on a clean face, where a film that grows is crowded and rough. Energies are electronic, with no zero-point energy unless they say so. Against 15 barriers of small molecules on Ru, Rh, Ir and NiAl, derived from measurements (three are those of functionals that match molecular beams, one of them RPBE), the mean absolute error was 0.41 eV (46% of the mean size) in rev-vdW-DF2, 0.50 (55%) in r²SCAN+rVV10, 0.35 (39%) in optB88-vdW and 0.16 (18%) in RPBE. On average rev-vdW-DF2 put the 7 from the gas 0.56 eV (77%) too low, the 5 splittings on the surface 0.29 eV (31%) too low and the 3 recombinations 0.28 eV (22%) too high. In rev-vdW-DF2, 29 differences between them of over 0.2 eV (0.87 on average) were 58% off, and 86% had the right sign. So rev-vdW-DF2 missed our pass mark (0.2 eV and 25%, with differences under 50% off and 85% right in sign). RPBE met it. Trends between faces are barely tested. No measured case had a halogen, a precursor or a large ligand, or was on Mo or a silicide. In all 26 whole reactions that were checked against tabulated enthalpies (of metal halides, carbonyls and RuO₄), all four methods put the way from the gaseous precursor to the film too far uphill, by a mean 1.6 to 1.9 eV a molecule (47% to 57% of the mean size). Their spread doesn't show this error, and how it's shared among the steps is unknown."], "members": [{"member": "Rh(100)", "note": "Rh(MeCp)* has a ligand that touches its Rh only by another atom than the usual C, which is 3.08 Å away. Rh(MeCp)* has a ring that lies on the slab, and holds its Rh by only one carbon, so it's well on the way to splitting. ", "rev-vdW-DF2": 0.36, "r²SCAN+rVV10": 0.36, "optB88-vdW": 0.39, "RPBE": 0.55}, {"member": "Rh(111)", "note": "Rh(cyclo[CH2CHCHCHCHCH])(MeCp)* has a ring that lies on the slab, and holds its Rh by only one carbon, so it's well on the way to splitting. ", "rev-vdW-DF2": 0.39, "r²SCAN+rVV10": 0.38, "optB88-vdW": 0.41, "RPBE": 0.48}, {"member": "Rh(211)", "note": "The Rh–C distance is already 2.57 Å in the minimum before this saddle, as such a bond is stretched in the reactant too. Rh(cyclo[CH2CHCHCHCHCH])(MeCp)* is 0.49 eV higher in rev-vdW-DF2 in the lowest pose found with no bond past the usual limit. Rh(cyclo[CH2CHCHCHCHCH])(MeCp)* has a ring that lies on the slab, and holds its Rh by only one carbon, so it's well on the way to splitting. Rh(MeCp)* has a ring that lies on the slab, and holds its Rh by only one carbon, so it's well on the way to splitting.", "rev-vdW-DF2": 0.38, "r²SCAN+rVV10": 0.44, "optB88-vdW": 0.33, "RPBE": 0.31}], "agreement": {"margin": 0.05, "all methods but RPBE": {"on_each_member's_sign": {"agree": 3, "disagree": 0}, "on_each_pair's_order": {"agree": 0, "disagree": 2, "too_close_to_tell": 1}}, "all methods": {"on_each_member's_sign": {"agree": 3, "disagree": 0}, "on_each_pair's_order": {"agree": 0, "disagree": 2, "too_close_to_tell": 1}}, "r²SCAN+rVV10 against rev-vdW-DF2": {"on_each_member's_sign": {"agree": 3, "disagree": 0}, "on_each_pair's_order": {"agree": 0, "disagree": 0, "too_close_to_tell": 3}, "mean_difference": 0.0167, "mean_absolute_difference_as_percent_of_the_mean_size": 6.2, "mean_absolute_difference_in_changes_between_members_as_percent_of_their_mean_size": null}, "optB88-vdW against rev-vdW-DF2": {"on_each_member's_sign": {"agree": 3, "disagree": 0}, "on_each_pair's_order": {"agree": 0, "disagree": 0, "too_close_to_tell": 3}, "mean_difference": 0.0, "mean_absolute_difference_as_percent_of_the_mean_size": 8.8, "mean_absolute_difference_in_changes_between_members_as_percent_of_their_mean_size": null}, "RPBE against rev-vdW-DF2": {"on_each_member's_sign": {"agree": 3, "disagree": 0}, "on_each_pair's_order": {"agree": 0, "disagree": 0, "too_close_to_tell": 3}, "mean_difference": 0.07, "mean_absolute_difference_as_percent_of_the_mean_size": 31.0, "mean_absolute_difference_in_changes_between_members_as_percent_of_their_mean_size": null}}}]}